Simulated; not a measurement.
{"formula": "Lu2Rh3Cd", "space_group": "P-3m1", "property": "relaxed structure and formation energy", "method": {"name": "r²SCAN", "program": "dft", "known_error": "On alloys and other crystals with few anions or none in our tests, it missed measured formation enthalpies by 0.05 eV per atom and volumes by 1.5% on average. Its competing phases and elements may have used any of our builds. Put on one zero, their energies agreed within 0.13 meV per atom in nine of ten, but about one magnetic run in fifty ended in another state."}, "notes": ["A learned potential took the relaxation's first steps, and DFT finished it. No distortion of lower symmetry was looked for, except any that an order of spins or orbitals brings, so the crystal may be unstable against one.", "The hull is built from a list of measured and predicted phases of these elements, in the same method. Most of those were relaxed by a learned potential and then loosely by DFT, which in a few left the potential's cell as it was.", "In our tests the cohesive energies of 22 transition metals missed by 0.4 eV per atom on average, and a compound carries its elements' errors in proportion.", "The states at the Fermi level are averaged over about 0.1 eV.", "A label such as Rh1 counts that element's sites, in the structure's order.", "The formation energy is relative to hcp Lu (ferromagnetic in r²SCAN, unlike the real metal; the moments lower that metal by about 25 meV per Lu atom), fcc Rh and hcp Cd.", "Our list of phases has no other structure of this formula, so none was compared."], "structure": {"cell": {"a": 4.656, "c": 5.614}, "sites": [["Lu", "2d", "1/3", "2/3", 0.1848], ["Rh", "1a", 0, 0, 0], ["Rh", "2d", "1/3", "2/3", 0.68], ["Cd", "1b", 0, 0, 0.5]], "relaxed_in": "r²SCAN", "before_relaxation": {"source": "a guess, made by putting other elements into another crystal's structure, and relaxing or resizing it with learned potentials", "space_group": "P-3m1", "cell": {"a": 4.632, "c": 5.622}, "sites": [["Lu", "2d", "1/3", "2/3", 0.1834], ["Rh", "1a", 0, 0, 0], ["Rh", "2d", "1/3", "2/3", 0.6786], ["Cd", "1b", 0, 0, 0.5]]}}, "values": {"formation_energy_eV_per_atom": -0.821, "energy_above_hull_meV_per_atom": 0, "cohesive_energy_eV_per_atom": 5.16, "band_gap_eV": 0.0, "states_at_fermi_level_per_eV_per_atom": 0.19, "unenhanced_sommerfeld_coefficient_mJ_per_K2_per_mol_of_atoms": 0.46, "density_g_per_cm3": 12.15, "volume_Å3_per_atom": 17.57, "magnetic_order": "none", "dimensions_of_bonding": 3, "is_polar": false, "nearest_neighbours_Å": {"Lu–Rh": 2.78, "Rh–Cd": 2.81}, "neighbours": {"Lu": "8 Rh at 2.78 to 2.88 Å, 3 Cd at 3.22 Å and 3 Lu at 3.40 Å", "Rh1": "2 Cd at 2.81 Å, 6 Lu at 2.88 Å and 6 Rh at 3.23 Å", "Rh2": "5 Lu (1 at 2.78, 3 at 2.79 and 1 at 2.83 Å), 3 Cd at 2.87 Å and 3 Rh at 3.23 Å", "Cd": "8 Rh (2 at 2.81 and 6 at 2.87 Å) and 6 Lu at 3.22 Å"}, "lowest_mixture_of_other_formulas": [{"formula": "Lu3Rh4Cd", "space_group": "R-3m", "share_of_atoms": 0.667, "formation_energy_eV_per_atom": -0.869, "structure_is_by_analogy": true}, {"formula": "LuRh2Cd", "space_group": "P4/mmm", "share_of_atoms": 0.333, "formation_energy_eV_per_atom": -0.675, "structure_is_from": "Alexandria"}], "energy_above_that_mixture_meV_per_atom": -17}, "notes_on_the_results": {"notes": ["The relaxed crystal is itself among the listed phases, one built by analogy with a form of Sc₂Rh₃Cd.", "No lower state came from starting with parallel spins."]}, "run_times": {"relaxation_and_ground_state": ["The learned potential PET-MAD, first guess at the structure, which DFT may not use (6 atoms): 10 s on 4 vCPUs (Intel Xeon).", "r²SCAN single point, 5 runs (6 atoms): from 5 s (100 k-points, spin-polarised) to 9 s (972 k-points) on 4 vCPUs (AMD EPYC), summing to 33 s.", "r²SCAN relaxation (6 atoms, 448 k-points, 5 steps): 9 s on 4 vCPUs (AMD EPYC).", "r²SCAN relaxation (6 atoms, 972 k-points, 4 steps): 10 s on 16 vCPUs (Intel Xeon).", "r²SCAN single point with band energies (6 atoms, 525 k-points, bands at 231 k-points): 13 s on 4 vCPUs (AMD EPYC).", "Together these used 7.0 vCPU-minutes."]}}